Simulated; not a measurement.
{"formula": "Hf3CuAu2Zn3", "space_group": "P-62m", "property": "electric field gradients and quadrupole couplings", "method": {"name": "r²SCAN", "program": "dft", "known_error": "These runs use's own PAW data, which differ from the ground state's."}, "notes": ["The gradients are for atoms at rest. Vzz is the tensor's principal value of largest size. A coupling is the size of eQVzz/h, for the isotope's tabulated quadrupole moment Q (Stone, IAEA, INDC(NDS)-0833, 2021).", "Spin–orbit coupling is left out, which can move the gradients at and beside Hf and Au. In our tests it moved some heavy elements' by next to nothing, and Bi's in Bi₂Se₃ by over half."], "caution": "Some of these results are doubtful; see the notes after them.", "values": {"sites": {"Hf": {"Vzz_1e21_V_per_m2": 10.2, "asymmetry": 0.33, "isotope": "177Hf", "quadrupole_coupling_size_MHz": 835, "highest_NQR_line_MHz": 177}, "Cu": {"Vzz_1e21_V_per_m2": 2.74, "asymmetry": 0.0, "isotope": "63Cu", "quadrupole_coupling_size_MHz": 14.6, "highest_NQR_line_MHz": 7.3}, "Au": {"Vzz_1e21_V_per_m2": 24.8, "asymmetry": 0.0, "Vzz_axis": "along c", "isotope": "197Au", "quadrupole_coupling_size_MHz": 328, "highest_NQR_line_MHz": 164}, "Zn": {"Vzz_1e21_V_per_m2": -2.15, "asymmetry": 0.25, "isotope": "67Zn", "quadrupole_coupling_size_MHz": 6.33, "highest_NQR_line_MHz": 1.88}}}, "structure": {"cell": {"a": 7.158, "c": 3.463}, "sites": [["Hf", "3f", 0.3893, 0, 0], ["Cu", "1a", 0, 0, 0], ["Au", "2d", "1/3", "2/3", 0.5], ["Zn", "3g", 0.7473, 0, 0.5]], "relaxed_in": "r²SCAN", "starting_structure": "a calculated one from the Open Quantum Materials Database"}, "ground_state": {"method": "r²SCAN", "program": "dft", "energy_above_hull_meV_per_atom": 7, "magnetic_order": "none"}, "notes_on_the_results": {"notes": ["By Löwdin's projections in the DFT code, Au's d orbitals hold 9.45 electrons, and dxy + dx²−y² − (dxz + dyz)/2 − dz² is −0.01, with z along the axis of Vzz. These counts move charge from anions to cations, so they compare only between sites with like neighbours, and to about 0.03 electron. A positive imbalance makes Vzz more positive, but uneven p orbitals, which aren't counted, often outweigh it.", "The gradient at Au is less sure than the known error says. Those of linear gold(I) were 11 to 38% too small, and those of square-planar gold(III) up to 1.9 mm/s off, most of all where the measured one is near zero.", "At Hf, Cu and Zn, a coarser mesh of k-points may change the gradient by up to a quarter, or by 0.04 × 10²¹ V/m² where it is small."]}, "run_times": {"this_property": ["r²SCAN single point with electric field gradients (9 atoms, 3,456 k-points): 1.7 min on 4 vCPUs (Intel Xeon).", "r²SCAN single point with electric field gradients on a coarser k-mesh as a check (9 atoms, 1,458 k-points): 47 s on 4 vCPUs (Intel Xeon).", "r²SCAN single point (9 atoms, 686 k-points): 59 s on 4 vCPUs (AMD EPYC).", "Together these used 14 vCPU-minutes."]}}